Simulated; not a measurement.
{"material": "amorphous HfSiO₄", "defect": "Fe in place of Hf", "method": "These results are calculated by density functional theory, in the hybrid HSE06 unless a key names another functional. The film is modelled by 6 periodic cells, with no surface, which were chosen from 8 for a low energy, a wide gap and few dangling bonds. First the learned potential PET-MAD-S 1.6 quenched them from the melt at about 70 K/ps, with springs to keep hot anions from pairing. r²SCAN then aged each by keeping whichever of over 100 local disturbances lowered it, and r²SCAN+rVV10 relaxed it to zero stress. Plain r²SCAN then relaxed its atoms once more. Each site is a random Hf atom of a cell. The film only relaxes about the defect, and isn't melted or annealed with it, so an impurity that was there during growth may be bonded otherwise. Our plane-wave PAW DFT code relaxed each charge at fixed volume and spin, first in r²SCAN (500 eV) from distorted starts and from the neighbouring charges' structures, and then in HSE06 (450 eV) from the best of those, at Γ. Spin–orbit coupling and zero-point motion are left out. Charged cells have Kumagai and Oba's correction, and vertical levels that of Gake et al., both in our own code, with the film's dielectric constants from perturbation theory in r²SCAN, at Γ in one to three of its cells.", "known_error": "In our tests, mostly on vacancies, H and main-group guests in oxides and nitrides, a site's thermodynamic level in HSE06 moved by 0.05 eV in VASP at the same structures (root mean square), by 0.2 in a cell four times as large, and by 0.2 with 60% more starts, which moved a mean of six sites by 0.1. Most hardly moved, and a few by 1 eV or more. Those starts moved HSE06's vertical levels by 0.4 eV, and formation energies in both HSE06 and r²SCAN by 0.2, apart from two sites in Si₃N₄. Where we compared them, HSE06's gaps of such cells lay from about 1.5 eV under measured ones (SiO₂ and AlN) to about 1 over (Nb₂O₅), so whether a level near an edge is in a real film's gap isn't settled.", "check_against_measurements": "In HSE06, eleven vertical levels in amorphous oxides were 0.9 eV from measured absorption, photoemission and detrapping energies (root mean square), which misses our bar of 0.6, though an absorption also has the attraction that these leave out. The error in a change was 1.2 eV, against 2.1 for predicting none. HSE06's thermodynamic levels in two silicate glasses failed against redox potentials in melts: under 80% of pairs were in order, and changes were worse than predicting none. A melt compensates each charge and these cells don't, and the errors follow the defect's charge, by about 1 eV for each unit.", "definitions": "A level is the Fermi level at which two relaxed charges are equal in energy, whatever barrier lies between them. A vertical level keeps the atoms of its first charge, and has no attraction between electron and hole. Each method's edges are its own highest filled and lowest empty levels of the same cell with nothing added. They can be tail states, and they and the film's own traps can lie on the miscoordinated atoms that a fast quench leaves. U is the level at which a charge gains an electron less that at which it loses one. It is given only at sites where every carrier is on or beside the defect, and the spin on the Fe changes in both steps with no bond between anions made or broken, so its mean needn't be the difference of the mean levels. A carrier counts as spread if under about half of it lies in a sphere of 15 atoms' volume. So small a cell can't hold a shallow, hydrogen-like state. A state with no unpaired electron is spin-restricted. Each method has its own state of each charge, which is the lowest that it found, except that one with a spread carrier has to be 0.7 eV lower to count, and one with a carrier trapped elsewhere 0.5 eV. Charges that weren't tried can be lower, as the film itself can trap further carriers. A bond is any contact within 0.45 Å of the covalent radii's sum that no third atom bridges at over 80°. Formation energies have the Fermi level at the method's own valence edge, and exchange atoms with bcc Fe and hcp Hf. They leave out what the glass itself gained, where undoing the defect shows a gain. If the Fe held all the change, its formal valence would be the charge plus 4.", "charges_tried": ["+1", "0", "−1", "−2", "−3"], "sites": 6, "levels": [{"charges": "+1/0", "above_valence_edge_in_hse06_ev": {"mean": 1.05, "standard_deviation": 0.43, "sites": 6}, "below_conduction_edge_in_hse06_ev": {"mean": 4.88, "standard_deviation": 0.39, "sites": 6}, "above_valence_edge_by_site_in_hse06_ev": [0.84, 1.43, 1.49, 1.2, 0.34, 1.03], "above_valence_edge_where_all_carriers_are_on_or_beside_the_defect_in_hse06_ev": {"mean": 1.0, "standard_deviation": 0.47, "sites": 4}, "above_valence_edge_in_r2scan_ev": {"mean": -0.07, "standard_deviation": 0.27, "sites": 6}, "notes_on_hse06": ["At 1 of the 6 sites a carrier lies mainly on the film's atoms beyond the defect's first neighbours at charge +1, in a trap that the film has anyway or that the defect made.", "At 1 of the 6 sites a carrier lies mainly on the film's atoms beyond the defect's first neighbours at charge 0, in a trap that the film has anyway or that the defect made.", "At 1 of the 6 sites the spin changes on the atoms beside the Fe, and hardly on the Fe itself."]}, {"charges": "0/−1", "above_valence_edge_in_hse06_ev": {"mean": 1.4, "standard_deviation": 0.32, "sites": 6}, "below_conduction_edge_in_hse06_ev": {"mean": 4.54, "standard_deviation": 0.35, "sites": 6}, "above_valence_edge_by_site_in_hse06_ev": [1.35, 1.59, 1.05, 1.67, 0.99, 1.74], "above_valence_edge_where_all_carriers_are_on_or_beside_the_defect_in_hse06_ev": {"mean": 1.47, "standard_deviation": 0.31, "sites": 5}, "above_valence_edge_in_r2scan_ev": {"mean": 1.17, "standard_deviation": 0.44, "sites": 6}, "notes_on_hse06": ["At 1 of the 6 sites a carrier lies mainly on the film's atoms beyond the defect's first neighbours at charge 0, in a trap that the film has anyway or that the defect made."]}, {"charges": "−1/−2", "above_valence_edge_in_hse06_ev": {"mean": 3.72, "standard_deviation": 0.45, "sites": 6}, "below_conduction_edge_in_hse06_ev": {"mean": 2.22, "standard_deviation": 0.46, "sites": 6}, "above_valence_edge_by_site_in_hse06_ev": [4.22, 4.26, 3.1, 3.56, 3.67, 3.5], "above_valence_edge_in_r2scan_ev": {"mean": 3.14, "standard_deviation": 0.42, "sites": 6}}, {"charges": "−2/−3", "above_valence_edge_in_hse06_ev": {"mean": 5.85, "standard_deviation": 0.5, "sites": 6}, "below_conduction_edge_in_hse06_ev": {"mean": 0.09, "standard_deviation": 0.48, "sites": 6}, "above_valence_edge_by_site_in_hse06_ev": [6.12, 6.73, 5.66, 5.73, 5.38, 5.47], "above_valence_edge_in_r2scan_ev": {"mean": 4.77, "standard_deviation": 0.5, "sites": 6}, "notes_on_hse06": ["At 2 of the 6 sites it lies above the conduction edge, so charge −3 is at best metastable."]}, {"charges": "+1/−1", "above_valence_edge_in_hse06_ev": {"mean": 1.23, "standard_deviation": 0.31, "sites": 6}, "below_conduction_edge_in_hse06_ev": {"mean": 4.71, "standard_deviation": 0.3, "sites": 6}, "above_valence_edge_by_site_in_hse06_ev": [1.1, 1.51, 1.27, 1.43, 0.66, 1.39], "above_valence_edge_where_all_carriers_are_on_or_beside_the_defect_in_hse06_ev": {"mean": 1.25, "standard_deviation": 0.34, "sites": 5}, "above_valence_edge_in_r2scan_ev": {"mean": 0.55, "standard_deviation": 0.21, "sites": 6}, "notes_on_hse06": ["At 1 of the 6 sites a carrier lies mainly on the film's atoms beyond the defect's first neighbours at charge +1, in a trap that the film has anyway or that the defect made."]}], "vertical_levels": [{"from_charge": "+1", "to_charge": "0", "above_valence_edge_in_hse06_ev": {"mean": 3.61, "standard_deviation": 0.81, "sites": 5}, "below_conduction_edge_in_hse06_ev": {"mean": 2.34, "standard_deviation": 0.81, "sites": 5}, "above_valence_edge_by_site_in_hse06_ev": [null, 3.55, 3.91, 4.11, 2.25, 4.24], "notes_on_hse06": ["At 1 of the 6 sites there is no value, as a carrier lay away from the defect, the orbital nearest the gap wasn't the defect's, the changed state wasn't found on it, or a calculation failed. The mean leaves such sites out."]}, {"from_charge": "0", "to_charge": "−1", "above_valence_edge_in_hse06_ev": {"mean": 3.11, "standard_deviation": 0.37, "sites": 5}, "below_conduction_edge_in_hse06_ev": {"mean": 2.81, "standard_deviation": 0.38, "sites": 5}, "above_valence_edge_by_site_in_hse06_ev": [2.79, 3.11, null, 3.41, 2.7, 3.54], "notes_on_hse06": ["At 1 of the 6 sites there is no value, as a carrier lay away from the defect, the orbital nearest the gap wasn't the defect's, the changed state wasn't found on it, or a calculation failed. The mean leaves such sites out."]}, {"from_charge": "−1", "to_charge": "0", "above_valence_edge_in_hse06_ev": {"mean": 0.24, "standard_deviation": 0.05, "sites": 3}, "below_conduction_edge_in_hse06_ev": {"mean": 5.68, "standard_deviation": 0.05, "sites": 3}, "above_valence_edge_by_site_in_hse06_ev": [0.25, 0.29, null, null, null, 0.18], "notes_on_hse06": ["At 3 of the 6 sites there is no value, as a carrier lay away from the defect, the orbital nearest the gap wasn't the defect's, the changed state wasn't found on it, or a calculation failed. The mean leaves such sites out."]}, {"from_charge": "−1", "to_charge": "−2", "above_valence_edge_in_hse06_ev": {"mean": 5.08, "standard_deviation": 0.36, "sites": 6}, "below_conduction_edge_in_hse06_ev": {"mean": 0.86, "standard_deviation": 0.39, "sites": 6}, "above_valence_edge_by_site_in_hse06_ev": [5.44, 5.38, 4.5, 5.26, 5.09, 4.84]}, {"from_charge": "−2", "to_charge": "−1", "above_valence_edge_in_hse06_ev": {"mean": 2.15, "standard_deviation": 0.68, "sites": 6}, "below_conduction_edge_in_hse06_ev": {"mean": 3.78, "standard_deviation": 0.69, "sites": 6}, "above_valence_edge_by_site_in_hse06_ev": [2.79, 3.11, 1.27, 2.06, 1.95, 1.75]}, {"from_charge": "−2", "to_charge": "−3", "above_valence_edge_in_hse06_ev": {"mean": 6.89, "standard_deviation": 0.11, "sites": 2}, "below_conduction_edge_in_hse06_ev": {"mean": -0.94, "standard_deviation": 0.24, "sites": 2}, "above_valence_edge_by_site_in_hse06_ev": [null, null, 6.81, null, null, 6.97], "notes_on_hse06": ["At 4 of the 6 sites there is no value, as a carrier lay away from the defect, the orbital nearest the gap wasn't the defect's, the changed state wasn't found on it, or a calculation failed. The mean leaves such sites out.", "At 2 of the 6 sites it lies within the conduction band."]}, {"from_charge": "−3", "to_charge": "−2", "above_valence_edge_in_hse06_ev": {"mean": 4.47, "standard_deviation": 0.7, "sites": 6}, "below_conduction_edge_in_hse06_ev": {"mean": 1.47, "standard_deviation": 0.67, "sites": 6}, "above_valence_edge_by_site_in_hse06_ev": [4.91, 5.52, 4.33, 4.57, 3.86, 3.61]}], "u_by_charge_in_hse06_ev": {"−1": {"mean": 2.37, "standard_deviation": 0.51, "sites": 5}, "−2": {"mean": 2.13, "standard_deviation": 0.33, "sites": 6}}, "states_in_hse06": [{"charge": "+1", "sites_by_where_its_carriers_lie": {"on or beside the defect": 5, "some trapped elsewhere in the film": 1}, "sites_where_it_is_the_lowest_of_the_charges_tried_somewhere_in_the_gap": 6, "sites_by_unpaired_electrons": {"5": 5, "3": 1}, "sites_by_element_with_most_spin": {"Fe": 6}, "sites_with_a_new_bond_between_anions": {"O–O": 4}, "the_guests_spin_and_bonds_are_of": "the 5 of these sites with no carrier elsewhere", "spin_on_the_added_Fe_where_the_state_has_unpaired_electrons": {"mean": 4.09, "standard_deviation": 0.31, "sites": 5}, "bonds_of_the_added_Fe": {"O": {"mean_number": 4.2, "mean_length_angstrom": 1.89}}, "formation_energy_in_r2scan_ev": {"mean": 7.5, "standard_deviation": 0.57, "sites": 6}}, {"charge": "0", "sites_by_where_its_carriers_lie": {"on or beside the defect": 5, "some trapped elsewhere in the film": 1}, "sites_where_it_is_the_lowest_of_the_charges_tried_somewhere_in_the_gap": 5, "sites_by_unpaired_electrons": {"4": 5, "6": 1}, "sites_by_element_with_most_spin": {"Fe": 6}, "the_guests_spin_and_bonds_are_of": "the 5 of these sites with no carrier elsewhere", "spin_on_the_added_Fe_where_the_state_has_unpaired_electrons": {"mean": 3.47, "standard_deviation": 0.04, "sites": 5}, "bonds_of_the_added_Fe": {"O": {"mean_number": 5.0, "mean_length_angstrom": 1.86}}, "formation_energy_in_r2scan_ev": {"mean": 7.44, "standard_deviation": 0.7, "sites": 6}}, {"charge": "−1", "sites_by_where_its_carriers_lie": {"on or beside the defect": 6}, "sites_where_it_is_the_lowest_of_the_charges_tried_somewhere_in_the_gap": 6, "sites_by_unpaired_electrons": {"5": 6}, "sites_by_element_with_most_spin": {"Fe": 6}, "spin_on_the_added_Fe_where_the_state_has_unpaired_electrons": {"mean": 4.25, "standard_deviation": 0.02, "sites": 6}, "bonds_of_the_added_Fe": {"O": {"mean_number": 4.5, "mean_length_angstrom": 1.95}}, "formation_energy_in_r2scan_ev": {"mean": 8.6, "standard_deviation": 0.46, "sites": 6}}, {"charge": "−2", "sites_by_where_its_carriers_lie": {"on or beside the defect": 6}, "sites_where_it_is_the_lowest_of_the_charges_tried_somewhere_in_the_gap": 6, "sites_by_unpaired_electrons": {"4": 6}, "sites_by_element_with_most_spin": {"Fe": 6}, "spin_on_the_added_Fe_where_the_state_has_unpaired_electrons": {"mean": 3.69, "standard_deviation": 0.02, "sites": 6}, "bonds_of_the_added_Fe": {"O": {"mean_number": 3.8, "mean_length_angstrom": 2.01}}, "formation_energy_in_r2scan_ev": {"mean": 11.74, "standard_deviation": 0.29, "sites": 6}}, {"charge": "−3", "sites_by_where_its_carriers_lie": {"on or beside the defect": 6}, "sites_where_it_is_the_lowest_of_the_charges_tried_somewhere_in_the_gap": 4, "sites_by_unpaired_electrons": {"3": 6}, "sites_by_element_with_most_spin": {"Fe": 6}, "spin_on_the_added_Fe_where_the_state_has_unpaired_electrons": {"mean": 3.17, "standard_deviation": 0.14, "sites": 6}, "bonds_of_the_added_Fe": {"O": {"mean_number": 3.2, "mean_length_angstrom": 2.0}, "Hf": {"mean_number": 0.2, "mean_length_angstrom": 3.45}}, "formation_energy_in_r2scan_ev": {"mean": 16.51, "standard_deviation": 0.71, "sites": 6}}], "film": {"cells": 6, "atoms_in_a_cell": {"Hf": 18, "O": 72, "Si": 18}, "atoms_of_all_its_cells_by_number_of_bonds_in_r2scan": {"Hf": {"5": 20, "6": 59, "7": 25, "8": 4}, "O": {"2": 219, "3": 196, "4": 17}, "Si": {"4": 107, "5": 1}}, "density_in_r2scan_rvv10_g_per_cm3": 5.42, "static_dielectric_constant_in_r2scan": 9.19, "electronic_dielectric_constant_in_r2scan": 3.09, "gap_in_hse06_ev": 5.94, "gap_in_r2scan_ev": 4.77, "cells_found_to_trap_one_hole_stably_with_nothing_added_in_hse06": "6 of 6", "level_of_that_hole_above_valence_edge_in_hse06_ev": {"mean": 0.82, "standard_deviation": 0.19, "sites": 6}, "cells_found_to_trap_one_electron_stably_with_nothing_added_in_hse06": "6 of 6", "level_of_that_electron_above_valence_edge_in_hse06_ev": {"mean": 5.36, "standard_deviation": 0.13, "sites": 6}}, "run_times": ["a batch of r²SCAN relaxations in our DFT code, 179 runs (108 atoms): 13 to 1,320 s each on 16 vCPUs (AMD EPYC, Intel Xeon).", "a batch of HSE06 relaxations in our DFT code, 47 runs (108 atoms): 52 to 3,947 s each on 16 vCPUs (AMD EPYC).", "a batch of HSE06 single points in our DFT code, 6 runs (108 atoms): 600 to 1,146 s each on 16 vCPUs (AMD EPYC)."]}